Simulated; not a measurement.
{"formula": "HfSiO4", "space_group": "I4_1/amd", "property": "point defect", "of": {"defect": "interstitial Zn"}, "method": {"name": "HSE06 supercell at one k-point, with the atoms relaxed from where r²SCAN left them after a search in PBEsol, and corrected for its size, with r²SCAN's changes of energy in a larger supercell of 252 atoms", "program": "VASP 6.6.1, with our DFT code for the band gap and the permittivities, and pydefect 0.10.1 for the correction", "known_error": "This sort of defect wasn't checked systematically, but donors' levels deeper than 0.1 eV were 0.3 eV from measured ones on average, and anion vacancies' 0.5 eV; those tests had no larger supercell and no relaxation in the hybrid. This method failed a later check on impurities of many sorts, though it would have passed without the cases in Ge. It missed 11 of 52 measured levels, and we allowed at most a fifth. With each missed one put at a band edge, it was off by 17% of the gap on average, and a guess of mid-gap by 24%. That leaves out 54 more, which it hadn't settled or hadn't been run for. Of the 33 in hosts other than Ge it missed 2, and was off by 9%, against that guess's 24%."}, "notes": ["Each charge's spin was chosen at a k-point that splits degenerate levels, and in PBEsol unless another came close there, so a higher one may be the true one. Only its likeliest places were calculated, so a lower one may have been missed. Only the nearest neighbours are listed, so longer bonds may be left out.", "The remaining notes are on the crystal's structure and ground state.", "The gap in r²SCAN is typically 20 to 30% too narrow, by our tests."], "caution": "Some of these results are doubtful; see the notes after them.", "values": {"host_band_gap_eV": 7.23, "stable_charges": null, "transition_levels": [{"charges": "+2/0", "above_valence_band_eV": 5.39, "below_conduction_band_eV": 1.85}, {"charges": "0/-1", "above_valence_band_eV": null, "below_conduction_band_eV": null}, {"charges": "-1/-2", "above_valence_band_eV": null, "below_conduction_band_eV": null}, {"charges": "-2/-3", "above_valence_band_eV": null, "below_conduction_band_eV": null}, {"charges": "-3/-4", "above_valence_band_eV": null, "below_conduction_band_eV": null}]}, "structure": {"origin_choice": 2, "cell": {"a": 6.582, "c": 5.971}, "sites": [["Hf", "4a", 0, 0.75, 0.125], ["Si", "4b", 0, 0.25, 0.375], ["O", "16h", 0, 0.0654, 0.1949]], "relaxed_in": "r²SCAN", "starting_structure": "a measured one from the Crystallography Open Database"}, "ground_state": {"method": "r²SCAN", "program": "our DFT code", "energy_above_hull_meV_per_atom": 0, "magnetic_order": "none"}, "notes_on_the_results": {"notes": ["Charges from +2 to −4 were calculated, in a supercell of 96 atoms whose images lie 11.1 Å apart. There, at one mean-value k-point, away from Γ, VASP relaxed 26 defect structures with PBEsol, and then, with r²SCAN, the best at each charge that the defect held. A relaxation stops, often at its first step in the second functional, once it is predicted to gain under 4 meV more in the first or 8 meV in the second, and that gain is counted. One that runs out of steps may have up to 50 meV left. The size correction (after Kumagai and Oba) uses a static permittivity of 11.6.", "VASP then relaxed the perfect cell and seven of the defect's structures in HSE06, on the same lattice. The perfect cell's atoms moved by up to 0.01 Å, which gained 0.01 eV, and the defect's structures were given the same moves beforehand. The valence-band top is the perfect cell's highest level, moved by r²SCAN's step from its k-point to the true top. The gap of 7.23 eV is HSE06's by our DFT code on r²SCAN's structure, less the 0.01 eV by which relaxing narrowed it at the cell's k-point. These values leave out spin–orbit coupling, which hardly changes the ground state's gap.", "The study in r²SCAN has these doubts. At a charge of −1, but for the move of the conduction-band bottom to HSE06's, electrons are bound hardly more deeply than in the perfect crystal, if at all, and may lie on the host. So that charge isn't counted. Whether a charge more negative than 0 is stable isn't known, since that turns on an energy that this method can't give. The hybrid started only from its structures, so a level beside a charge of −1 isn't settled here either.", "With r²SCAN, VASP also relaxed the states that are stable or nearly so in a larger supercell, of 252 atoms whose images lie 14.5 Å apart, and corrected them likewise. That changed their energies by −0.02 eV at +2, −0.07 eV at +1, −0.06 eV at 0, −0.09 eV at −1, +0.01 eV at −2, +0.01 eV at −3 and +0.07 eV at −4. HSE06 wasn't run in that cell, and its energies at those charges are given the same changes.", "As the Fermi level rises through the gap, the defect's charge seems to go from +2 to 0, then −1, then −2, then −3, then −4. (+2/0) lies 5.39 eV above the valence-band top and 1.85 eV below the conduction-band bottom. It takes more than one electron at once (negative U), and there the charge +1 lies 0.12 eV higher. (0/−1) isn't settled, and came out 6.13 eV above the valence-band top and 1.10 eV below the conduction-band bottom. (−1/−2) isn't settled, and came out 6.39 eV above the valence-band top and 0.84 eV below the conduction-band bottom. (−2/−3) isn't settled, and came out 6.52 eV above the valence-band top and 0.72 eV below the conduction-band bottom. (−3/−4) isn't settled, and came out 6.66 eV above the valence-band top and 0.57 eV below the conduction-band bottom.", "Counting from the valence-band top, the study from r²SCAN's energies, in HSE06's gap of 7.24 eV on r²SCAN's structure, has (+2/0) at 5.29 eV; (0/−1) at 6.04 eV; (−1/−2) at 6.33 eV; (−2/−3) at 6.40 eV; (−3/−4) at 6.60 eV. Not all of that study's levels are settled.", "At a charge of +2, it has 6 O at 1.91 to 2.25 Å. At a charge of 0, it has 3 O at 1.99 to 2.12 Å, and one O atom has moved 0.9 Å away from it. At a charge of −1, with one unpaired electron and 61% of the atoms' spin on one Hf, it has 3 O at 2.05 to 2.27 Å and 1 Si at 2.21 Å, and one O atom has moved 0.7 Å away from it. At a charge of −2, it has 4 O at 2.28 to 2.43 Å, 2 Si at 2.32 to 2.35 Å and 2 Hf at 2.71 Å, and 2 O atoms have moved 1.3 Å away from it. At a charge of −3, with one unpaired electron and 67% of the atoms' spin on two Hf and one Zn, it has 2 Si at 2.31 Å, 4 O at 2.43 to 2.51 Å and 4 Hf at 2.70 to 3.09 Å, and 2 O atoms have moved 1.3 Å away from it.", "The defect's own relaxation in HSE06 gained 0.01 eV at +2, 0.04 eV at +1, 0.03 eV at 0, 0.03 eV at −1, 0.03 eV at −2, 0.02 eV at −3 and 0.03 eV at −4.", "The following capture's numbers are only for information, and aren't settled, since one of its two states isn't counted as stable. At a charge of 0 the defect can capture a hole from the valence-band top, which frees 5.27 eV. The atoms then move, by 5.3 amu^½ Å in mass-weighted distance, and give 1.90 eV to phonons, so the emission peaks at 3.36 eV. Of that relaxation, 0.38 eV is the correction for the cell's size, mostly for the ions' polarisation beyond it. The motion and its forces are only those within the cell. By the forces that set off that motion, the phonons' mean energy is 55 meV, and so the Huang–Rhys factor is 35. That makes the band 0.76 eV wide at half its height in the cold, and 0.86 eV at 300 K. The two states' parabolas cross 1.5 eV up, which is the classical barrier to capture without light. Any error in HSE06's gap passes into these energies. This capture is at the level (+1/0), 5.27 eV above the valence-band top and 1.97 eV below the conduction-band bottom. That isn't among the levels above, since the state at a charge of +1 misses being stable by 0.12 eV where it comes nearest. In that state, with one unpaired electron and 55% of the atoms' spin on one Hf, it has 4 O at 1.99 to 2.03 Å.", "HSE06 often makes so wide a gap too narrow, by a few tenths of an eV or, in the widest, by over 2 eV, so levels may lie further from one edge or both than is given, and one just inside the true gap may be missed.", "This defect has no settled list of stable charges in HSE06 or DD-RSH-CAM, so the functionals aren't compared on those, or on whether it has donor or acceptor levels. The one level that can be compared is (+2/0): r²SCAN and HSE06 put it 73% and 75% of the way up their gaps, and differ by 2% of the gap. Levels that aren't settled in HSE06 or DD-RSH-CAM are left out of this comparison, and the functionals may differ more on those. These results aren't independent: each hybrid starts from r²SCAN's structures and spins and tries no other charge, and r²SCAN takes HSE06's band edges.", "Across a series of dopants between the atoms in this crystal, r²SCAN, HSE06 and DD-RSH-CAM agree on the trend of the levels that all three give as values. Among 6 dopants, 15 pairs of those levels have the same charges and lie at least 5% of the gap apart in some functional, and all three put 15 of these pairs in the same order. That leaves out any level that one of them doesn't settle, on which they may agree less. On whether a dopant can turn positive, negative, both or neither anywhere in the gap, they agree for 5 of the 5 whose stable charges all three give."]}, "run_times": {"this_property": ["Our DFT code, r²SCAN single point (12 atoms, 4×4×4 k-mesh): 4 s on 4 vCPUs (AMD EPYC 9R45).", "Our DFT code, HSE06 single point with band energies (12 atoms, 45 k-points, bands at 6 k-points): 41 s on 16 vCPUs (AMD EPYC).", "Our DFT code, r²SCAN single point with band energies (12 atoms, 192 k-points, bands at 4 k-points): 10 s on 4 vCPUs (AMD EPYC).", "Our DFT code, r²SCAN DFPT Γ-point phonons, permittivity and Born charges with their ground state (12 atoms, 4×4×4 k-mesh, further k-points of its own for the field's response): 31 s on 4 vCPUs (AMD EPYC 9R45).", "pydefect, finite-size charge corrections, 42 runs: 1 to 3 s each on 4 vCPUs, summing to 92 s.", "Its runs, timed or not, include those on the perfect crystal, and the semilocal search for the defect's structures."]}}